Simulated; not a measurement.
{"material": "Fd-3m C(111) on monolayer HfSe₂, which rearranged", "what": "A dielectric film's permittivity, and the inverse capacitance of its ideal interface, calculated in r²SCAN+rVV10", "check_against_measurements": "The interface capacitance from this method failed its check against measurements, so it is only an ideal, abrupt interface's and shouldn't be taken for a real device's. On six measured capacitors it did worse than guessing, being about 60 m²/F too low for two of amorphous Al₂O₃, for which sapphire stood in, and from 7 too low to 9 too high for the others. The permittivities were far better than guessing, but also missed the bars that were set beforehand: the static one through a few crystals with soft modes, and the electronic one narrowly.", "cell": {"method": "Both lattices are from r²SCAN+rVV10 in VASP, and the channel is strained to fit the film. This is the pair's smallest fit, whose faces needn't be those that would grow. The learned potential PET-MAD, with D3's dispersion, relaxed 32 placings and chose the endings and how the two lie, on a thicker channel that was then cut to one layer. r²SCAN+rVV10 in our DFT code then relaxed the stack to 0.01 eV/Å, within any symmetry that it nearly had, and with the channel's furthest plane of atoms held where that potential left it. The DFT runs have no spin. It wasn't searched for unstable modes, and nothing tests whether the two would react.", "film": {"bulk_lattice_lengths_A": [3.559, 3.559, 3.559], "atoms": 161, "thickness_between_outer_atoms_A": 22.2, "plane_at_the_interface_before_relaxing": "7 C"}, "channel": {"bulk_lattice_lengths_A": [3.755, 3.755, 6.19], "atoms": 9, "thickness_between_outer_atoms_A": 2.5, "plane_at_the_interface_before_relaxing": "3 Se", "strain_in_the_plane": "+2.4% and +2.4%"}, "shortest_distance_across": "1.98 Å, from the channel's Se to the film's C"}, "warnings": ["Hydrogen closes the film's outer face.", "The film meets the channel with a bare cut of its crystal, whose atoms lack neighbours. A real, passivated face may lie further off, and each Å of vacuum adds 11.3 m²/F.", "Some of these results are doubtful; see the notes after them."], "with_frozen_ions": {"method": "r²SCAN+rVV10, with electrons and then holes drawn in by a charged sheet over the film. The ions are frozen.", "program": "our DFT code", "no_value": "The gate changed the filling of the film's own levels by more than our limit, which is 2% of the added carriers, with both electrons and holes. That says nothing of a real stack's leakage, since this functional's gaps are too narrow and the levels may belong to the film's cut faces."}, "bulk_crystal": {"method": "The dielectric response of the film's bulk crystal in r²SCAN+rVV10, along the film's normal, at 0 K and in a fixed cell", "program": "our DFT code", "known_error": "Against measurements, the electronic value was 5% too high on average (41 crystals). The static one was a median of 5% off (43), but up to 60% too high where a mode is soft, and over three times too high in rutile.", "pressure_at_this_lattice_GPa": -0.5, "static_permittivity": 5.79, "electronic_permittivity": 5.79}, "structure": {"about": "As relaxed above. The first 161 atoms are the film's.", "cell_in_the_plane_A": [[-1.258, 6.538], [-5.033, -4.359]], "symbols": "C C C C C C C C C C C C C C C C C C C C C C H C C C C C C C C C C C C C C C C C C C C C C H C C C C C C C C C C C C C C C C C C C C C C H C C C C C C C C C C C C C C C C C C C C C C H C C C C C C C C C C C C C C C C C C C C C C H C C C C C C C C C C C C C C C C C C C C C C H C C C C C C C C C C C C C C C C C C C C C C H Se Hf Se Se Hf Se Se Hf Se", "positions_A": "-3.77 -2.18 31.39; -2.52 -1.45 30.90; -2.52 -1.45 29.35; -3.77 -0.73 28.84; -3.77 -0.73 27.30; -3.77 -2.18 26.78; -3.77 -2.18 25.24; -2.52 -1.45 24.73; -2.52 -1.45 23.19; -3.77 -0.73 22.68; -3.77 -0.73 21.14; -3.77 -2.18 20.62; -3.77 -2.18 19.08; -2.52 -1.45 18.57; -2.52 -1.45 17.03; -3.77 -0.73 16.51; -3.77 -0.73 14.97; -3.78 -2.18 14.46; -3.78 -2.18 12.92; -2.52 -1.45 12.40; -2.53 -1.46 10.83; -3.77 -0.73 10.28; -3.78 -2.18 32.49; -5.03 0.00 31.39; -3.77 0.73 30.90; -3.77 0.73 29.35; -5.03 1.45 28.84; -5.03 1.45 27.30; -5.03 0.00 26.78; -5.03 0.00 25.24; -3.77 0.73 24.73; -3.77 0.73 23.19; -5.03 1.45 22.68; -5.03 1.45 21.14; -5.03 0.00 20.62; -5.03 0.00 19.08; -3.77 0.73 18.57; -3.77 0.73 17.03; -5.03 1.45 16.52; -5.03 1.45 14.97; -5.03 0.00 14.46; -5.03 0.00 12.92; -3.77 0.72 12.40; -3.76 0.72 10.83; -5.02 1.46 10.40; -5.03 0.00 32.49; -2.52 0.00 31.39; -1.26 0.73 30.90; -1.26 0.73 29.35; -2.52 1.45 28.84; -2.52 1.45 27.30; -2.52 0.00 26.78; -2.52 0.00 25.24; -1.26 0.73 24.73; -1.26 0.73 23.19; -2.52 1.45 22.68; -2.52 1.45 21.14; -2.52 0.00 20.62; -2.52 0.00 19.08; -1.26 0.73 18.57; -1.26 0.73 17.03; -2.52 1.45 16.51; -2.52 1.45 14.97; -2.52 0.00 14.46; -2.52 0.00 12.92; -1.26 0.72 12.41; -1.27 0.73 10.84; -2.51 1.47 10.37; -2.52 0.00 32.49; -3.77 2.18 31.39; -2.52 2.91 30.90; -2.52 2.91 29.35; -3.77 3.63 28.84; -3.77 3.63 27.30; -3.77 2.18 26.78; -3.77 2.18 25.24; -2.52 2.91 24.73; -2.52 2.91 23.19; -3.77 3.63 22.68; -3.77 3.63 21.14; -3.77 2.18 20.62; -3.77 2.18 19.08; -2.52 2.91 18.57; -2.52 2.91 17.03; -3.77 3.63 16.51; -3.78 3.63 14.97; -3.78 2.18 14.46; -3.78 2.18 12.92; -2.52 2.91 12.44; -2.52 2.91 10.85; -3.76 3.62 10.37; -3.78 2.18 32.49; -5.03 -4.36 31.39; -5.03 2.91 30.90; -5.03 2.91 29.35; -5.03 -2.91 28.84; -5.03 -2.91 27.30; 0.00 0.00 26.78; 0.00 0.00 25.24; -5.03 2.91 24.73; -5.03 2.91 23.19; -5.03 -2.91 22.68; -5.03 -2.91 21.14; 0.00 0.00 20.62; 0.00 0.00 19.08; -5.03 2.91 18.57; -5.03 2.91 17.03; -5.03 -2.91 16.52; -5.03 -2.91 14.97; 0.00 0.00 14.46; -5.03 -4.36 12.92; -5.04 2.91 12.41; -5.02 2.91 10.84; -5.04 -2.90 10.40; -6.29 2.18 32.49; -1.26 2.18 31.39; -5.03 -1.45 30.90; -5.03 -1.45 29.35; -1.26 3.63 28.84; -1.26 3.63 27.30; -1.26 2.18 26.78; -1.26 2.18 25.24; -5.03 -1.45 24.73; -5.03 -1.45 23.19; -1.26 3.63 22.68; -1.26 3.63 21.14; -1.26 2.18 20.62; -1.26 2.18 19.08; -5.03 -1.45 18.57; -5.03 -1.45 17.03; -1.26 3.63 16.51; -1.26 3.63 14.97; -1.26 2.18 14.46; -1.26 2.18 12.92; -5.03 -1.45 12.40; -5.03 -1.43 10.83; -1.27 3.63 10.37; -1.26 2.18 32.49; -2.52 4.36 31.39; -1.26 5.09 30.90; -1.26 5.09 29.35; -1.26 -0.73 28.84; -1.26 -0.73 27.30; -2.52 4.36 26.78; -2.52 4.36 25.24; -1.26 5.09 24.73; -1.26 5.09 23.19; -1.26 -0.73 22.68; -1.26 -0.73 21.14; -2.52 4.36 20.62; -2.52 4.36 19.08; -1.26 5.09 18.57; -1.26 5.09 17.03; -1.26 -0.73 16.52; -1.26 -0.73 14.97; -2.52 4.36 14.46; -2.52 4.36 12.92; -1.25 5.09 12.41; -1.26 5.07 10.84; -1.26 -0.74 10.40; -2.52 4.36 32.49; -4.31 3.77 6.00; -3.77 -0.73 7.67; -1.38 -1.05 8.45; -0.88 4.03 6.00; 0.00 0.00 6.46; -4.69 1.51 8.45; -2.37 0.92 6.00; -2.52 2.91 8.35; -5.26 -2.64 8.45"}, "notes_on_the_results": {"warnings": ["The channel's bonds have changed by 0.18 Å rms since it was joined, so it may no longer have the named structure."]}, "run_times": ["structure search with the learned potential PET-MAD and D3 (179 atoms): 696 s on 16 vCPUs (AMD EPYC).", "r²SCAN+rVV10 relaxation of the stack in our DFT code (170 atoms): 154 s on 16 vCPUs (AMD EPYC).", "r²SCAN+rVV10 gating of the stack in our DFT code, with no result, 2 runs: 273 to 316 s each on 16 vCPUs (AMD EPYC).", "r²SCAN+rVV10 dielectric response of the bulk crystal in our DFT code (2 atoms): 11 s on 16 vCPUs (AMD EPYC)."]}